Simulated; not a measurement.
{"formula": "Ba5MgIn4", "space_group": "P4/mmm", "property": "Bader charges", "method": {"name": "r²SCAN, with Bader's analysis of the density", "program": "our DFT code", "known_error": "In our tests on over 100 crystals, our DFT code's and VASP's mean charges of an element differed by 0.01 e in the median, and by about 0.3 e at most, in perchlorates, where our DFT code's match a calculation with all the electrons."}, "notes": ["Sites are numbered by element in the order of the structure's list, and are given only where an element's atoms differ by 0.05 e or more.", "A Bader charge is not an oxidation state: in a salt it's usually smaller, and in an alloy it also counts how the atoms share the space.", "Our own script averages the atoms' charges, and gives any maximum of the density on a bond between two like atoms of a non-metal or metalloid to those atoms.", "Electrons between the atoms, as in an electride, count as an atom's unless the density has a maximum there."], "structure": {"cell": {"a": 4.271, "c": 21.615}, "sites": [["Ba", "1a", 0, 0, 0], ["Ba", "2g", 0, 0, 0.1969], ["Ba", "2g", 0, 0, 0.3912], ["Mg", "1d", 0.5, 0.5, 0.5], ["In", "2h", 0.5, 0.5, 0.0989], ["In", "2h", 0.5, 0.5, 0.2959]], "relaxed_in": "r²SCAN", "starting_structure": "a calculated one from the Alexandria database"}, "values": {"mean_charges_e": {"Ba": 1.08, "Mg": -0.74, "In": -1.17}, "charges_of_unlike_sites_e": {"Ba1": 1.12, "Ba2": 1.12, "Ba3": 1.03, "In1": -1.12, "In2": -1.22}, "mean_basin_volumes_Å3": {"Ba": 32.3, "Mg": 45.9, "In": 46.7}}, "ground_state": {"method": "r²SCAN", "program": "our DFT code", "energy_above_hull_meV_per_atom": 71, "magnetic_order": "none"}, "run_times": {"this_property": ["Our DFT code, r²SCAN single point with Bader charges (10 atoms, 256 k-points): 45 s on 4 vCPUs (Intel Xeon)."]}}